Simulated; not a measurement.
{"formula": "C16H8N6", "space_group": "P2_1/c", "property": "orbital make-up of the electronic states", "method": {"name": "r²SCAN+rVV10, with Löwdin's projections of the states", "program": "our DFT code", "known_error": "In our tests on 61 crystals, our DFT code and VASP agreed within 0.05 eV on a centre and 1 point on a share nine times in ten, but another choice of orbitals often changes a share by 10 to 60% of itself, and typically moves a centre by 0.1 eV, or by 0.3 for an early metal's d and 0.7 for a metal's p."}, "notes": ["Our DFT code projects the states on free atoms' orbitals, made orthogonal by Löwdin's method, and our own script averages over energy, so counts and shares are approximate.", "A shell's centre is the mean energy of the middle 80% of its filled states, over all its element's atoms, and its marks are the means around their 10% and 90% points. Its count includes its share of the bonds, so a formally empty shell has one too.", "What a shell has below the lowest energy that is counted, as in the 2s bands of N, O and F, is left out, so its count can be short.", "Energies are from the valence-band top, and states are counted down to −12 eV. A shell may have gaps between its marks, so its centre is a mean and needn't be a level. Weight in a distant band can pull a mark far out, and the centre too.", "The shares of the highest filled and the lowest empty state are means over any states that are degenerate with them. Those within 0.3 eV can differ, since a flatter band nearby can outweigh that state.", "The rest of the states lies in shells that aren't named, such as most elements' outer s, or in no orbital, as between the atoms."], "caution": "The crystal's structure or ground state is in some doubt; see the notes after the results.", "structure": {"cell": {"a": 4.748, "b": 12.051, "c": 11.137, "beta": 91.67}, "sites": [["C", "4e", 0.0161, 0.1709, 0.165], ["C", "4e", 0.0474, 0.1486, 0.509], ["C", "4e", 0.1338, 0.7351, 0.0183], ["C", "4e", 0.149, 0.6739, 0.4411], ["C", "4e", 0.1931, 0.2415, 0.6946], ["C", "4e", 0.21, 0.1511, 0.616], ["C", "4e", 0.3349, 0.581, 0.4726], ["C", "4e", 0.3918, 0.0605, 0.6441], ["H", "4e", 0.0057, 0.0996, 0.2237], ["H", "4e", 0.0689, 0.0798, 0.4477], ["H", "4e", 0.2611, 0.7331, 0.1004], ["H", "4e", 0.3166, 0.2419, 0.7779], ["N", "4e", 0.2858, 0.0173, 0.919], ["N", "4e", 0.4643, 0.0147, 0.3335], ["N", "4e", 0.4546, 0.0995, 0.9466]], "relaxed_in": "r²SCAN+rVV10", "starting_structure": "a measured one from the Crystallography Open Database"}, "values": {"filled_shells": {"C 2p": {"electrons_per_atom": 2.7, "centre_eV": -5.14, "lower_mark_eV": -9.9, "upper_mark_eV": -1.5}, "H 1s": {"electrons_per_atom": 0.7, "centre_eV": -6.04, "lower_mark_eV": -10.0, "upper_mark_eV": -3.4}, "N 2p": {"electrons_per_atom": 3.2, "centre_eV": -3.98, "lower_mark_eV": -8.6, "upper_mark_eV": -1.2}}, "shares_within_0.3_eV_of_the_valence_band_top_percent": {"N 2p": 73, "C 2p": 9, "the rest": 18}, "shares_within_0.3_eV_of_the_conduction_band_bottom_percent": {"N 2p": 83, "C 2p": 15, "the rest": 3}, "shares_of_the_highest_filled_state_percent": {"N 2p": 73, "C 2p": 9, "the rest": 17}, "shares_of_the_lowest_empty_state_percent": {"N 2p": 91, "C 2p": 6, "the rest": 3}}, "ground_state": {"method": "r²SCAN+rVV10", "program": "our DFT code", "energy_above_hull_meV_per_atom": 347, "magnetic_order": "none"}, "notes_on_the_results": {"notes": ["The remaining notes are on the crystal's structure and ground state.", "Its volume ends 7% smaller than in the measured structure from which it began. The calculation leaves out thermal and zero-point expansion.", "In our tests on crystals of molecules, so narrow a gap in r²SCAN+rVV10 was typically 25 to 40% narrower than HSE06's, which may itself be too narrow."]}, "run_times": {"this_property": ["Our DFT code, r²SCAN+rVV10 single point with density of states (60 atoms, 54 k-points, 300-point k-mesh for the density of states): 2.4 min on 16 vCPUs (Intel Xeon)."]}}